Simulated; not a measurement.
{"formula": "Sc5Ir4Au", "space_group": "P4/mmm", "property": "electric field gradients and quadrupole couplings", "method": {"name": "r²SCAN", "program": "dft", "known_error": "These runs use's own PAW data, which differ from the ground state's."}, "notes": ["The gradients are for atoms at rest. Vzz is the tensor's principal value of largest size. A coupling is the size of eQVzz/h, for the isotope's tabulated quadrupole moment Q (Stone, IAEA, INDC(NDS)-0833, 2021). A site's number counts its element's sites in the structure's order.", "Spin–orbit coupling is left out, which can move the gradients at and beside Ir and Au. In our tests it moved some heavy elements' by next to nothing, and Bi's in Bi₂Se₃ by over half."], "values": {"sites": {"Sc1": {"Vzz_1e21_V_per_m2": -0.63, "asymmetry": 0.0, "isotope": "45Sc", "quadrupole_coupling_size_MHz": 3.36, "highest_NQR_line_MHz": 0.72}, "Sc2": {"Vzz_1e21_V_per_m2": -0.74, "asymmetry": 0.0, "isotope": "45Sc", "quadrupole_coupling_size_MHz": 3.94, "highest_NQR_line_MHz": 0.844}, "Sc3": {"Vzz_1e21_V_per_m2": -0.53, "asymmetry": 0.0, "isotope": "45Sc", "quadrupole_coupling_size_MHz": 2.8, "highest_NQR_line_MHz": 0.599}, "Ir1": {"Vzz_1e21_V_per_m2": 5.89, "asymmetry": 0.0, "isotope": "191Ir", "quadrupole_coupling_size_MHz": 116, "highest_NQR_line_MHz": 58.1}, "Ir2": {"Vzz_1e21_V_per_m2": 4.72, "asymmetry": 0.0, "isotope": "191Ir", "quadrupole_coupling_size_MHz": 93.1, "highest_NQR_line_MHz": 46.5}, "Au": {"Vzz_1e21_V_per_m2": 6.5, "asymmetry": 0.0, "Vzz_axis": "along c", "isotope": "197Au", "quadrupole_coupling_size_MHz": 86.0, "highest_NQR_line_MHz": 43.0}}}, "structure": {"cell": {"a": 3.177, "c": 16.975}, "sites": [["Sc", "1a", 0, 0, 0], ["Sc", "2g", 0, 0, 0.1931], ["Sc", "2g", 0, 0, 0.3878], ["Ir", "2h", 0.5, 0.5, 0.0968], ["Ir", "2h", 0.5, 0.5, 0.2921], ["Au", "1d", 0.5, 0.5, 0.5]], "relaxed_in": "r²SCAN", "starting_structure": "a calculated one from the Alexandria database"}, "ground_state": {"method": "r²SCAN", "program": "dft", "energy_above_hull_meV_per_atom": 0, "magnetic_order": "none"}, "notes_on_the_results": {"notes": ["By Löwdin's projections in the DFT code, Au's d orbitals hold 9.63 electrons, and dxy + dx²−y² − (dxz + dyz)/2 − dz² is 0.00, with z along the axis of Vzz. These counts move charge from anions to cations, so they compare only between sites with like neighbours, and to about 0.03 electron. A positive imbalance makes Vzz more positive, but uneven p orbitals, which aren't counted, often outweigh it.", "The gradient at Au is less sure than the known error says. Those of linear gold(I) were 11 to 38% too small, and those of square-planar gold(III) up to 1.9 mm/s off, most of all where the measured one is near zero.", "The gradient at Ir1 and Ir2 is less sure than the known error says.", "At Sc1, Sc2, Sc3, Ir1 and Ir2, a coarser mesh of k-points may change the gradient by up to a quarter, or by 0.04 × 10²¹ V/m² where it is small."]}, "run_times": {"this_property": ["r²SCAN single point with electric field gradients (10 atoms, 2,352 k-points): 68 s on 4 vCPUs (Intel Xeon).", "r²SCAN single point with electric field gradients on a coarser k-mesh as a check (10 atoms, 1,176 k-points): 38 s on 4 vCPUs (Intel Xeon).", "r²SCAN single point (10 atoms, 484 k-points): 21 s on 4 vCPUs (AMD EPYC).", "Together these used 8.5 vCPU-minutes."]}}